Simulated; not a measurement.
{"formula": "Mg5Rh3", "space_group": "I4/mmm", "property": "orbital make-up of the electronic states", "method": {"name": "r²SCAN, with Löwdin's projections of the states", "program": "our DFT code", "known_error": "In our tests on 61 crystals, our DFT code and VASP agreed within 0.05 eV on a centre and 1 point on a share nine times in ten, but another choice of orbitals often changes a share by 10 to 60% of itself, and typically moves a centre by 0.1 eV, or by 0.3 for an early metal's d and 0.7 for a metal's p."}, "notes": ["Our DFT code projects the states on free atoms' orbitals, made orthogonal by Löwdin's method, and our own script averages over energy, so counts and shares are approximate.", "A shell's centre is the mean energy of the middle 80% of its filled states, over all its element's atoms, and its marks are the means around their 10% and 90% points. Its count includes its share of the bonds, so a formally empty shell has one too.", "Energies are from the Fermi level, and states are counted down to −12 eV. A shell may have gaps between its marks, so its centre is a mean and needn't be a level. Weight in a distant band can pull a mark far out, and the centre too.", "Densities of states are of both spins, and are converged to about 5%, except beside narrow peaks and in dips. Those at the Fermi level are averaged over about 0.1 eV, so beside a steep edge they take in its tail."], "caution": "Some of these results are doubtful; see the notes after them.", "values": {"filled_shells": {"Rh 4d": {"electrons_per_atom": 8.9, "centre_eV": -1.99, "lower_mark_eV": -3.4, "upper_mark_eV": -1.0}}, "states_at_the_fermi_level_per_eV_per_atom": 0.29, "mean_states_per_eV_per_atom_in_ranges_from_the_fermi_level": {"−1.5 to 0 eV": 0.97, "−0.3 to 0 eV": 0.31, "0 to 0.3 eV": 0.31, "0 to 1.5 eV": 0.35}, "shares_at_the_fermi_level_percent": {"Rh 4d": 37, "the rest": 63}, "states_at_the_fermi_level_per_eV_per_atom_of_its_element": {"Rh 4d": 0.28}}, "structure": {"cell": {"a": 4.462, "c": 12.778}, "sites": [["Mg", "2a", 0, 0, 0], ["Mg", "8g", 0, 0.5, 0.1362], ["Rh", "2b", 0, 0, 0.5], ["Rh", "4e", 0, 0, 0.2483]], "relaxed_in": "r²SCAN", "starting_structure": "a calculated one from the Alexandria database"}, "ground_state": {"method": "r²SCAN", "program": "our DFT code", "energy_above_hull_meV_per_atom": 23, "magnetic_order": "none"}, "notes_on_the_results": {"notes": ["Within 1.5 eV of the Fermi level the density of states, per eV and atom and averaged over about 0.1 eV, is highest (2.50) at −1.25 eV. It stays above half of that from −1.83 to −1.02 eV, which reaches beyond those 1.5 eV. Within 1.5 eV of the Fermi level it is lowest (0.29) at the Fermi level.", "The rest of the states lies in shells that aren't named, such as most elements' outer s, or in no orbital, as between the atoms. At the Fermi level it is so large that the named shells are a poor description. Most metals' empty p shells aren't projected on, so their neighbours' counts and shares take in part of that weight."]}, "run_times": {"this_property": ["Our DFT code, r²SCAN single point with density of states (8 atoms, 9×9×9 k-mesh, 16×16×16 k-mesh for the density of states): 9 s on 16 vCPUs (AMD EPYC)."]}}